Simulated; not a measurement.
{"material": "P4₁2₁2 SiO₂(100) on Fm-3m Al(110)", "what": "A dielectric film's permittivity, and the inverse capacitance of its ideal interface, calculated in r²SCAN+rVV10", "check_against_measurements": "The interface capacitance from this method failed its check against measurements, so it is only an ideal, abrupt interface's and shouldn't be taken for a real device's. On six measured capacitors it did worse than guessing, being about 60 m²/F too low for two of amorphous Al₂O₃, for which sapphire stood in, and from 7 too low to 9 too high for the others. The permittivities were far better than guessing, but also missed the bars that were set beforehand: the static one through a few crystals with soft modes, and the electronic one narrowly.", "cell": {"method": "Both lattices are from r²SCAN+rVV10 in VASP, and the electrode is strained to fit the film. This is the pair's smallest fit, whose faces needn't be those that would grow. The learned potential PET-MAD, with D3's dispersion, relaxed 32 placings and chose the endings and how the two lie. r²SCAN+rVV10 in our DFT code then relaxed the stack to 0.01 eV/Å, within any symmetry that it nearly had, and with the electrode's last 3 Å held where that potential left it. The DFT runs have no spin. It wasn't searched for unstable modes, and nothing tests whether the two would react.", "film": {"bulk_lattice_lengths_A": [4.954, 4.954, 6.855], "atoms": 60, "thickness_between_outer_atoms_A": 23.3, "plane_at_the_interface_before_relaxing": "1 Si and 1 O"}, "electrode": {"bulk_lattice_lengths_A": [3.978, 3.978, 3.978], "atoms": 21, "thickness_between_outer_atoms_A": 8.5, "plane_at_the_interface_before_relaxing": "3 Al", "strain_in_the_plane": "+1.7% and −0.5%"}, "shortest_distance_across": "1.75 Å, from the electrode's Al to the film's O"}, "definitions": "The permittivity is along the film's normal. For a film of thickness t, 1/C per area is t/(ε ε₀) plus this one interface's inverse capacitance, and a capacitor's other interface adds its own. t counts from where the film would begin if all its atoms had the density of its middle, and each Å by which that plane is moved into the film adds 11.29/ε m²/F. A negative value only means that the film acts thinner than t. The added oxide thickness is the same quantity in Å of SiO₂. The electrode's imperfect screening is included. A small part of that, the Fermi level's rise within its bands, was worked out from its levels outside the program. Here t counts from 1.42 Å above the electrode's highest atom. Our DFT code's own output counts t from the input's dielectric_boundary, midway between the two sides, and lacks that small part, so it prints another value.", "with_relaxed_ions": {"method": "r²SCAN+rVV10, on 5×4 k-points with 0.15 eV of Gaussian smearing. A charged sheet over the film draws in 3×10¹² electrons per cm², and the values come from a straight line through the potential's change in the film. The ions relax in its field, at 0 K, with the film free along its normal and in shear but clamped in its plane. Constant forces cancel those that the first relaxation left.", "program": "Our DFT code (PAW, 500 eV)", "known_error": "The permittivity was a median of 4% from measurements at room temperature, on 39 crystals, but four of the five measured above 30 came out 18 to 110% too high. The inverse capacitance failed its check, and in trials on about 40 stacks a thicker film, a tighter relaxation or an electrode's finer k-mesh moved it by up to 0.8 m²/F, but for one that then fell into another structure.", "errors_from_the_lines_bend_and_any_leak_alone": {"permittivity": 0.04, "inverse_capacitance_m2_per_F": 0.3}, "static_permittivity": 4.08, "inverse_interface_capacitance_m2_per_F": 1.5, "added_oxide_thickness_A": 0.5}, "with_frozen_ions": {"method": "r²SCAN+rVV10, on 5×4 k-points with 0.15 eV of Gaussian smearing. A charged sheet over the film draws in 3×10¹² electrons per cm², and the values come from a straight line through the potential's change in the film. The ions are frozen.", "program": "Our DFT code (PAW, 500 eV)", "known_error": "The permittivity was 5% too high on average, against 36 measured crystals. This inverse capacitance wasn't compared with measurements. A k-mesh twice as fine moved it by up to 0.3 m²/F on ten electrodes. VASP repeated it within 0.5 on five of the six stacks that had a value in both codes.", "errors_from_the_lines_bend_and_any_leak_alone": {"permittivity": 0.01, "inverse_capacitance_m2_per_F": 0.3}, "electronic_permittivity": 2.27, "inverse_interface_capacitance_m2_per_F": 2.1, "added_oxide_thickness_A": 0.7}, "bulk_crystal": {"method": "The dielectric response of the film's bulk crystal in r²SCAN+rVV10, along the film's normal, at 0 K and in a fixed cell", "program": "our DFT code", "known_error": "Against measurements, the electronic value was 5% too high on average (41 crystals). The static one was a median of 5% off (43), but up to 60% too high where a mode is soft, and over three times too high in rutile.", "pressure_at_this_lattice_GPa": -0.6, "static_permittivity": 4.1, "electronic_permittivity": 2.25}, "structure": {"about": "As relaxed above. The first 60 atoms are the film's.", "cell_in_the_plane_A": [[4.954, 0.0], [0.0, 6.855]], "symbols": "O Si O O Si O O Si O O Si O O Si O O Si O O Si O O Si O O Si O O Si O O Si O O Si O O Si O O Si O O Si O O Si O O Si O O Si O O Si O O Si O Al Al Al Al Al Al Al Al Al Al Al Al Al Al Al Al Al Al Al Al Al", "positions_A": "1.11 3.42 39.52; 4.09 6.46 38.87; 0.65 6.15 39.06; 3.05 5.34 39.10; 1.53 4.71 38.81; 3.66 1.07 38.47; 1.48 4.63 37.15; 3.51 1.61 36.93; 1.99 2.01 36.63; 4.47 2.86 36.62; 1.05 3.30 36.34; 3.92 0.28 36.09; 1.18 3.68 34.77; 4.06 -0.16 34.53; 0.63 6.25 34.25; 3.10 5.43 34.21; 1.57 4.99 33.91; 3.68 1.14 33.65; 1.43 4.59 32.36; 3.52 1.58 32.10; 2.00 2.02 31.83; 4.48 2.84 31.77; 1.05 3.28 31.49; 3.89 0.29 31.20; 1.21 3.69 29.93; 4.06 -0.16 29.66; 0.64 6.25 29.41; 3.12 5.42 29.34; 1.59 4.99 29.06; 3.68 1.10 28.74; 1.43 4.59 27.50; 3.51 1.60 27.21; 1.97 2.02 26.98; 4.44 2.89 26.95; 1.02 3.29 26.64; 3.91 0.39 26.24; 1.16 3.67 25.08; 4.06 -0.20 24.75; 0.65 6.23 24.51; 3.13 5.34 24.61; 1.61 4.96 24.22; 3.59 0.90 23.67; 1.55 4.58 22.66; 3.57 1.61 22.23; 2.06 2.08 21.90; 4.53 2.90 22.29; 1.05 3.33 21.78; 4.13 0.62 21.09; 0.92 3.79 20.24; 3.85 6.77 19.67; 0.26 6.10 19.11; 2.74 5.63 19.90; 1.41 4.97 19.27; 3.31 1.00 18.59; 1.82 4.34 17.83; 3.79 1.45 17.11; 2.52 2.25 16.32; 0.04 2.51 17.28; 1.25 3.40 16.64; 4.17 0.20 16.21; 2.55 2.10 6.00; 1.73 6.67 7.30; 4.21 6.66 8.77; 1.73 6.66 10.17; 4.21 6.66 11.60; 1.75 6.67 13.14; 4.23 6.67 14.50; 4.20 6.67 6.00; 3.38 4.38 7.30; 0.91 4.38 8.77; 3.38 4.38 10.17; 0.91 4.38 11.58; 3.37 4.39 13.12; 0.87 4.38 14.41; 0.90 4.38 6.00; 0.08 2.10 7.30; 2.56 2.09 8.77; 0.08 2.09 10.17; 2.56 2.10 11.54; 0.07 2.09 13.08; 2.55 2.12 14.36"}, "run_times": ["structure search with the learned potential PET-MAD and D3 (81 atoms): 263 s on 16 vCPUs (AMD EPYC).", "r²SCAN+rVV10 relaxation of the stack in our DFT code (81 atoms): 427 s on 16 vCPUs (AMD EPYC).", "r²SCAN+rVV10 gating of the stack with frozen ions in our DFT code (81 atoms): 277 s on 16 vCPUs (Intel Xeon).", "r²SCAN+rVV10 gating of the stack with relaxed ions in our DFT code (81 atoms): 1,027 s on 16 vCPUs (AMD EPYC).", "r²SCAN+rVV10 dielectric response of the bulk crystal in our DFT code (12 atoms): 39 s on 16 vCPUs (AMD EPYC)."]}